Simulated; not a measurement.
{"formula": "SmV2O6(IO3)", "space_group": "Pbcm", "property": "electric field gradients and quadrupole couplings", "method": {"name": "r²SCAN", "program": "our DFT code", "known_error": "In our tests on 74 crystals, 83 quadrupole couplings of various elements lay typically 10% from the measured ones, and within 25% four times in five, though small ones can be far off."}, "notes": ["The gradients are for atoms at rest. Vzz is the tensor's principal value of largest size. A coupling is the size of eQVzz/h, for the isotope's tabulated quadrupole moment Q (Stone, IAEA, INDC(NDS)-0833, 2021). A site's number counts its element's sites in the structure's order.", "Spin–orbit coupling is left out, which can move the gradients at and beside I. In our tests it moved some heavy elements' by next to nothing, and Bi's in Bi₂Se₃ by over half.", "Any hyperfine field from the 4f moments of Sm is left out.", "The remaining notes are on the crystal's structure and ground state.", "Sm is calculated as trivalent, with its 4f electrons held in the core, so their moment and levels are left out. Its PAW file is pslibrary's, regenerated with an added f projector that was set by agreement with VASP.", "Sm's empty 4f level may really lie below the conduction band, and narrow the gap.", "The gap in r²SCAN is usually too narrow, unless a real 4f level lies inside it.", "The ground state's values with spin–orbit coupling are our DFT code's without it, plus the changes that VASP finds in r²SCAN, since our DFT code can't add it with our PAW files that hold 4f electrons in the core."], "caution": "Some of these results are doubtful; see the notes after them.", "structure": {"cell": {"a": 6.976, "b": 14.339, "c": 7.181}, "sites": [["Sm", "4d", 0.1482, 0.0468, 0.25], ["V", "4c", 0.461, 0.25, 0], ["V", "4d", 0.1796, 0.7715, 0.25], ["I", "4d", 0.2974, 0.4457, 0.25], ["O", "4c", 0.7388, 0.25, 0], ["O", "4d", 0.0099, 0.6929, 0.25], ["O", "4d", 0.0811, 0.876, 0.25], ["O", "4d", 0.4724, 0.0009, 0.25], ["O", "4d", 0.4704, 0.7801, 0.25], ["O", "8e", 0.1732, 0.5125, 0.069], ["O", "8e", 0.3264, 0.1578, 0.0462]], "relaxed_in": "r²SCAN", "starting_structure": "a measured one from the Crystallography Open Database"}, "values": {"sites": {"Sm": {"Vzz_1e21_V_per_m2": null}, "V1": {"Vzz_1e21_V_per_m2": 3.77, "asymmetry": 0.2, "isotope": "51V", "quadrupole_coupling_size_MHz": 4.74, "highest_NQR_line_MHz": 1.01}, "V2": {"Vzz_1e21_V_per_m2": -4.85, "asymmetry": 0.2, "isotope": "51V", "quadrupole_coupling_size_MHz": 6.09, "highest_NQR_line_MHz": 1.3}, "I": {"Vzz_1e21_V_per_m2": -53.0, "asymmetry": 0.06, "Vzz_axis": "along b", "isotope": "127I", "quadrupole_coupling_size_MHz": 881, "highest_NQR_line_MHz": 264}, "O1": {"Vzz_1e21_V_per_m2": -4.93, "asymmetry": 0.8, "isotope": "17O", "quadrupole_coupling_size_MHz": 3.05, "highest_NQR_line_MHz": 0.833}, "O2": {"Vzz_1e21_V_per_m2": -3.66, "asymmetry": 0.68, "isotope": "17O", "quadrupole_coupling_size_MHz": 2.26, "highest_NQR_line_MHz": 0.631}, "O3": {"Vzz_1e21_V_per_m2": -3.19, "asymmetry": 0.15, "isotope": "17O", "quadrupole_coupling_size_MHz": 1.98, "highest_NQR_line_MHz": 0.59}, "O4": {"Vzz_1e21_V_per_m2": 14.1, "asymmetry": 0.19, "isotope": "17O", "quadrupole_coupling_size_MHz": 8.73, "highest_NQR_line_MHz": 2.6}, "O5": {"Vzz_1e21_V_per_m2": 3.97, "asymmetry": 0.96, "isotope": "17O", "quadrupole_coupling_size_MHz": 2.46, "highest_NQR_line_MHz": 0.653}, "O6": {"Vzz_1e21_V_per_m2": 13.2, "asymmetry": 0.2, "isotope": "17O", "quadrupole_coupling_size_MHz": 8.18, "highest_NQR_line_MHz": 2.44}, "O7": {"Vzz_1e21_V_per_m2": -4.25, "asymmetry": 0.5, "isotope": "17O", "quadrupole_coupling_size_MHz": 2.63, "highest_NQR_line_MHz": 0.755}}}, "ground_state": {"method": "r²SCAN", "program": "our DFT code", "energy_above_hull_meV_per_atom": 6, "magnetic_order_without_4f_moments": "none"}, "notes_on_the_results": {"notes": ["In 10²¹ V/m², Vzz comes out as −3.55 (asymmetry 0.61) at Sm. That isn't given as a value, since the 4f electrons are frozen as a round shell, which leaves out their own gradient.", "Among the atoms of I, Vzz lies along 2 different directions.", "By Löwdin's projections, I's p orbital along the axis of Vzz holds 1.13 electrons, and the two across it 0.83 each on average. These counts move charge from anions to cations, so they compare only between sites with like neighbours, and to about 0.03 electron. In our tests such counts followed large changes of a gradient, but not always those of about 10%.", "Where the asymmetry is near 1, Vzz's sign and axis say little."]}, "run_times": {"this_property": ["Our DFT code, r²SCAN single point with electric field gradients (52 atoms, 64 k-points): 40 s on 16 vCPUs (AMD EPYC).", "Our DFT code, r²SCAN single point (52 atoms, 64 k-points): 73 s on 16 vCPUs (AMD EPYC).", "Together these used 30 vCPU-minutes."]}}